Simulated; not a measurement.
{"formula": "MgTa2O6", "space_group": "P4_2/mnm", "property": "relaxed structure and ground state", "method": {"name": "PBEsol", "program": "dft", "in_general": "The crystal is relaxed with density functional theory in a plane-wave PAW code, using PBEsol, a GGA functional, with spin. DFT starts from a learned potential's guess (PET-MAD or PET-OMat) where that lies near the starting structure, and from the starting structure too where the guess goes far. A few collinear magnetic orders are tried wherever a moment survives, and the relaxation keeps the starting symmetry unless such an order lowers it. All this is at 0 K, for perfectly ordered crystals, without zero-point energy, spin–orbit coupling, a Hubbard U or long-range dispersion forces."}, "values": {"volume_Å3_per_atom": 11.39, "density_g_per_cm3": 7.81, "formation_energy_eV_per_atom": -2.924, "band_gap_eV": 2.93, "least_direct_gap_eV": 2.98, "magnetic_order": "none"}, "structure": {"cell": {"a": 4.727, "c": 9.176}, "sites": [["Mg", "2a", 0, 0, 0], ["Ta", "4e", 0, 0, 0.3322], ["O", "4f", 0.3105, 0.3105, 0], ["O", "8j", 0.2974, 0.2974, 0.3241]], "relaxed_in": "PBEsol", "starting_structure": "a measured one from the Crystallography Open Database", "before_relaxation": {"space_group": "P4_2/mnm", "cell": {"a": 4.719, "c": 9.2}, "sites": [["Mg", "2a", 0, 0, 0], ["Ta", "4e", 0, 0, 0.3319], ["O", "4f", 0.308, 0.308, 0], ["O", "8j", 0.297, 0.297, 0.323]]}}, "measured": ["Measured at an unlisted temperature: a = 4.719 Å and c = 9.200 Å (Journal of Solid State Chemistry 142, 263, 1999; COD 2002433). The relaxed volume is 0.1% larger. In the measured cell, the relaxed fractional coordinates put every atom within 0.02 Å of its measured place."], "notes_on_the_results": {"notes": ["Relaxed MgTa₂O₆: space group P4_2/mnm, 18 atoms in the primitive cell, 11.39 Å³ per atom, 7.81 g/cm³", "Neighbours: Mg has 6 O (2 at 2.08 and 4 at 2.11 Å) [MgO₆ octahedron, angles 80 to 100°]. Ta has 6 O (2 at 1.97 and 4 at 1.99 Å) [TaO₆ octahedron, angles 79 to 97°]. O1 has 2 Ta at 1.99 Å and 1 Mg at 2.08 Å. O2 has 2 Ta at 1.97 and 1.99 Å and 1 Mg at 2.11 Å. The shortest Mg–Ta distance is 3.05 Å and Ta–Ta 3.08 Å.", "Formation energy: −2.924 eV per atom, from hcp Mg (space group P6_3/mmc), bcc Ta (space group Im-3m) and O₂ molecules.", "Magnetism: no moments survive from a start with parallel spins.", "Band gap (PBEsol): 2.93 eV, indirect, from Γ to a point near k = (0.23, 0, 0). The least direct gap is 2.98 eV, at Γ. Here k is in the reciprocal axes of the conventional cell."]}, "run_times": {"this_calculation": ["PBEsol single point, 2 runs (18 atoms): 9 s (192 k-points) and 11 s (75 k-points, spin-polarised) on 4 vCPUs (AMD EPYC).", "PBEsol relaxation (18 atoms, 75 k-points, 6 steps): 10 s on 4 vCPUs (AMD EPYC).", "PBEsol single point with band energies, 2 runs (18 atoms, 75 k-points): 8 s (bands at 16 k-points) and 11 s (bands at 59 k-points) on 4 vCPUs (AMD EPYC).", "Together these used 3.3 vCPU-minutes."]}}